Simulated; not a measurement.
{"formula": "PbTe", "space_group": "Fm-3m", "property": "relaxed structure and ground state", "method": {"name": "SCAN", "program": "VASP 6.6.1", "in_general": "The crystal is relaxed with density functional theory in VASP, a plane-wave PAW code, using SCAN, a meta-GGA functional, with spin. DFT starts from a learned potential's guess (PET-MAD or PET-OMat) where that lies near the starting structure, and from the starting structure too where the guess goes far. A few collinear magnetic orders are tried wherever a moment survives, and the relaxation keeps the starting symmetry unless such an order lowers it. All this is at 0 K, for perfectly ordered crystals, without zero-point energy, spin–orbit coupling, a Hubbard U or long-range dispersion forces. VASP gives the energies, forces and stresses, and our own optimiser moves the atoms and the cell, with the stress corrected for the finite cutoff.", "caveats": ["Spin–orbit coupling, which is left out, may narrow or close this gap. In our tests on 186 insulators with lead, pooled over methods from PBE and r²SCAN to hybrids and G₀W₀, it took 0.3 eV off the gap in the median, and up to 1.4."]}, "structure": {"cell": {"a": 6.494}, "sites": [["Pb", "4a", 0, 0, 0], ["Te", "4b", 0.5, 0.5, 0.5]], "relaxed_in": "SCAN", "starting_structure": "a measured one from the Crystallography Open Database", "before_relaxation": {"space_group": "Fm-3m", "cell": {"a": 6.454}, "sites": [["Pb", "4a", 0, 0, 0], ["Te", "4b", 0.5, 0.5, 0.5]]}}, "values": {"volume_Å3_per_atom": 34.24, "density_g_per_cm3": 8.12, "formation_energy_eV_per_atom": -0.381, "band_gap_eV": 0.91, "least_direct_gap_eV": 0.91, "magnetic_order": "none"}, "measured": ["Measured at 298 K: a = 6.454 Å (Noda et al., Acta Crystallographica C, 1987; COD 9011358). The relaxed volume is 1.9% larger."], "notes_on_the_results": {"notes": ["Relaxed PbTe: space group Fm-3m, 2 atoms in the primitive cell, 34.24 Å³ per atom, 8.12 g/cm³", "Neighbours: Pb has 6 Te at 3.25 Å [PbTe₆ octahedron]. Te has 6 Pb at 3.25 Å.", "Formation energy: −0.381 eV per atom, from fcc Pb (space group Fm-3m) and trigonal Te (space group P3_121).", "Magnetism: no moments survive from a start with parallel spins.", "Band gap (SCAN): 0.91 eV, direct, at L. Spin–orbit coupling, which is left out, may narrow or close this gap. In our tests on 186 insulators with lead, pooled over methods from PBE and r²SCAN to hybrids and G₀W₀, it took 0.3 eV off the gap in the median, and up to 1.4."]}, "run_times": {"this_calculation": ["VASP, SCAN single point, 2 runs (2 atoms): 31 s (7×7×7 k-mesh) and 41 s (4×4×4 k-mesh, spin-polarised, light settings) on 4 vCPUs (AMD EPYC).", "The learned potential PET-OMat, finite-difference Hessian to precondition DFT's relaxation (2 atoms): 13 s on 4 vCPUs (AMD EPYC).", "VASP, SCAN relaxation (2 atoms, 5×5×5 k-mesh, 3 steps): 52 s on 4 vCPUs (AMD EPYC).", "VASP, SCAN single point with band energies (2 atoms, 5×5×5 k-mesh, bands at 61 k-points): 67 s on 4 vCPUs (AMD EPYC).", "Together these used 14 vCPU-minutes."]}}